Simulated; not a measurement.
{"formula": "PbCu2O2", "space_group": "C2/c", "property": "elastic stiffness", "method": {"name": "r²SCAN, from the stresses under strains of about 1% with the atoms relaxed, at 0 K", "program": "dft", "known_error": "In our tests of r²SCAN on semiconductors and insulators without moments, the bulk modulus was typically 6% from the measured one (167 crystals), and the shear modulus 4%, mostly too high (57)."}, "notes": ["The constants are the independent ones, in Voigt's notation, with x along a and y in the plane of a and b.", "The first three moduli are a polycrystal's, as Hill's means of Reuss's and Voigt's bounds, and they give the sound speeds and the Debye temperature. The hydrostatic bulk modulus is a single crystal's, in the limit of zero pressure. The minimum conductivity is Cahill's estimate of what vibrations alone would carry in the same solid fully disordered, at high temperature, and isn't the crystal's.", "An elastically stable crystal can still have unstable vibrations.", "The values leave out spin–orbit coupling.", "The remaining notes are on the crystal's structure and ground state.", "r²SCAN binds monovalent Cu in oxides too weakly against divalent Cu and the metal, by about 0.1 eV for each Cu atom in our test against measurement. So it makes Cu₂O unstable against CuO and Cu, though the real one is stable.", "r²SCAN puts Cu's and Ag's filled d levels too high, so such a compound's gap is typically 0.8 to 1.5 eV too narrow, and can close.", "With spin–orbit coupling a gap in r²SCAN is usually too narrow, so it needn't be nearer the real one than the gap without."], "values": {"bulk_modulus_GPa": 58.5, "shear_modulus_GPa": 19.6, "young_modulus_GPa": 52.8, "poisson_ratio": 0.35, "elastically_stable": true, "elastic_constants_GPa": {"C11": 98.1, "C12": 52.8, "C13": 58.1, "C22": 69.7, "C23": 44.1, "C33": 97.3, "C44": 22.9, "C55": 25.1, "C66": 18.0, "C15": -21.0, "C25": -13.2, "C35": -8.2, "C46": 1.8}, "density_g_per_cm3": 8.09, "hydrostatic_bulk_modulus_GPa": 53.1, "bulk_modulus_bounds_GPa": [53.1, 63.9], "shear_modulus_bounds_GPa": [18.6, 20.5], "universal_anisotropy_index": 0.73, "bulk_over_shear_modulus": 2.99, "young_moduli_along_x_y_z_GPa": [43.9, 38.3, 57.8], "linear_compressibilities_along_x_y_z_per_TPa": [4.65, 10.6, 3.62], "longitudinal_sound_speed_km_per_s": 3.23, "transverse_sound_speed_km_per_s": 1.55, "mean_sound_speed_km_per_s": 1.75, "debye_temperature_K": 211, "minimum_lattice_thermal_conductivity_W_per_m_K": 0.58}, "structure": {"cell": {"a": 8.125, "b": 8.349, "c": 6.013, "beta": 132.51}, "sites": [["Pb", "4e", 0, 0.3769, 0.25], ["Cu", "4a", 0, 0, 0], ["Cu", "4c", 0.25, 0.25, 0], ["O", "8f", 0.1709, 0.1803, 0.2074]], "relaxed_in": "r²SCAN", "starting_structure": "a measured one from the Crystallography Open Database"}, "ground_state": {"method": "r²SCAN", "program": "dft", "energy_above_hull_meV_per_atom": 15, "magnetic_order": "none"}, "run_times": {"this_property": ["r²SCAN relaxation in a fixed cell for the elastic constants, 9 runs (10 atoms, 7×7×7 k-mesh): from 11 s to 38 s (both of those: 4 steps) on 16 vCPUs, summing to 3.6 min."]}}